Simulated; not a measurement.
{"formula": "AgBiPdSe3", "space_group": "P2_12_12_1", "property": "orbital make-up of the electronic states", "method": {"name": "r²SCAN+rVV10, with Löwdin's projections of the states", "program": "our DFT code", "known_error": "In our tests on 61 crystals, our DFT code and VASP agreed within 0.05 eV on a centre and 1 point on a share nine times in ten, but another choice of orbitals often changes a share by 10 to 60% of itself, and typically moves a centre by 0.1 eV, or by 0.3 for an early metal's d and 0.7 for a metal's p."}, "notes": ["Our DFT code projects the states on free atoms' orbitals, made orthogonal by Löwdin's method, and our own script averages over energy, so counts and shares are approximate.", "A shell's centre is the mean energy of the middle 80% of its filled states, over all its element's atoms, and its marks are the means around their 10% and 90% points. Its count includes its share of the bonds, so a formally empty shell has one too.", "Energies are from the valence-band top, and states are counted down to −12 eV, or −17 for Bi 6s, Bi 6p and Se 4p. A shell may have gaps between its marks, so its centre is a mean and needn't be a level. Weight in a distant band can pull a mark far out, and the centre too.", "The shares of the highest filled and the lowest empty state are means over any states that are degenerate with them. Those within 0.3 eV can differ, since a flatter band nearby can outweigh that state.", "The rest of the states lies in shells that aren't named, such as most elements' outer s, or in no orbital, as between the atoms. Most metals' empty p shells aren't projected on, so their neighbours' counts and shares take in part of that weight.", "These states are calculated without spin–orbit coupling, which would split Bi 6p and Se 4p.", "The remaining notes are on the crystal's structure and ground state.", "r²SCAN+rVV10 puts Cu's and Ag's filled d levels too high, so such a compound's gap is typically 0.6 to 1.1 eV too narrow, and can close.", "With spin–orbit coupling a gap in r²SCAN+rVV10 is usually too narrow, so it needn't be nearer the real one than the gap without."], "caution": "The crystal's structure or ground state is in some doubt; see the notes after the results.", "structure": {"cell": {"a": 4.619, "b": 8.409, "c": 14.531}, "sites": [["Ag", "4a", 0.0409, 0.1836, 0.4483], ["Bi", "4a", 0.1005, 0.1765, 0.126], ["Pd", "4a", 0.0147, 0.595, 0.7432], ["Se", "4a", 0.187, 0.0982, 0.9165], ["Se", "4a", 0.2558, 0.3386, 0.7114], ["Se", "4a", 0.1799, 0.5606, 0.9012]], "relaxed_in": "r²SCAN+rVV10", "starting_structure": "a calculated one from the Open Quantum Materials Database"}, "values": {"filled_shells": {"Ag 4d": {"electrons_per_atom": 9.8, "centre_eV": -3.75, "lower_mark_eV": -4.9, "upper_mark_eV": -2.1}, "Bi 6s": {"electrons_per_atom": 1.9, "centre_eV": -10.48, "lower_mark_eV": -13.9, "upper_mark_eV": -4.6}, "Bi 6p": {"electrons_per_atom": 2.4, "centre_eV": null, "lower_mark_eV": null, "upper_mark_eV": -1.2}, "Pd 4d": {"electrons_per_atom": 9.0, "centre_eV": -2.8, "lower_mark_eV": -4.8, "upper_mark_eV": -1.3}, "Se 4p": {"electrons_per_atom": 4.5, "centre_eV": -2.9, "lower_mark_eV": -5.3, "upper_mark_eV": -0.6}}, "shares_within_0.3_eV_of_the_valence_band_top_percent": {"Se 4p": 69, "Ag 4d": 11, "Pd 4d": 11, "Bi 6p": 2, "Bi 6s": 2, "the rest": 4}, "shares_within_0.3_eV_of_the_conduction_band_bottom_percent": {"Se 4p": 43, "Pd 4d": 22, "Bi 6p": 19, "Ag 4d": 3, "the rest": 13}, "shares_of_the_highest_filled_state_percent": {"Se 4p": 76, "Pd 4d": 10, "Ag 4d": 6, "Bi 6s": 4, "Bi 6p": 2, "the rest": 3}, "shares_of_the_lowest_empty_state_percent": {"Se 4p": 34, "Pd 4d": 23, "Bi 6p": 19, "Ag 4d": 3, "the rest": 21}}, "ground_state": {"method": "r²SCAN+rVV10", "program": "our DFT code", "energy_above_hull_meV_per_atom": 31, "magnetic_order": "none"}, "notes_on_the_results": {"notes": ["Part of Bi 6p lies far down, among the s bands, which pull its lower mark down to −9.9 eV, and can pull its centre too, which comes out at −3.63 eV, so neither is given as a value.", "The remaining notes are on the crystal's structure and ground state.", "The crystal's relaxation moved far from the starting structure.", "The ground state's band edges weren't searched for again with spin–orbit coupling, so its gap with that may be too wide."]}, "run_times": {"this_property": ["Our DFT code, r²SCAN+rVV10 single point with density of states (24 atoms, 84 k-points, 336-point k-mesh for the density of states): 2.9 min on 16 vCPUs (AMD EPYC)."]}}